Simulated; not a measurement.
{"reaction": "ReO3H → ReO3 + H", "what": "Loss of H from hydridotrioxorhenium as a radical, in the gas", "about": "Each species is calculated as one uncharged molecule in vacuum, in its lowest form found, whatever its form in a real solid, liquid or vapour. Molecules are chosen to fill series, and some have never been made.", "series": ["Loss of X from ReO3X as a radical, in the gas"], "method": {"program": "The DFT code, in Gaussian basis sets, with all electrons and scalar relativity (X2C).", "structures": "Shapes, conformers and spins were searched with the learned potential OrbMol-v2. The lowest few of each spin were then relaxed in PBE0-D3(BJ), which also gave the harmonic vibrations. That used x2c-TZVPPall on C and H, and the energies' basis on other atoms.", "energies": "Single points on those structures, each with a search for lower electronic states, in x2c-TZVPPall (quadruple zeta from K on) with added diffuse functions, and with no counterpoise correction. Open shells are unrestricted, and so is a singlet where that lowers it. Each species has the spin that is lowest in ωB97M-V, which is the main method. ωB97M(2) is a double hybrid. Its second-order term can fail badly for a partly filled d shell, above all in the first row.", "CCSD(T)": "On restricted Hartree–Fock orbitals, in x2c-TZVPPall, plus MP2's change on going to x2c-QZVPPall with added diffuse functions. Hf to Hg instead have cc-pwCVTZ-PP and cc-pwCVQZ-PP, with core potentials. The valence is correlated, with any shells just under it, and the rest is frozen. It isn't extrapolated to a complete basis.", "thermal_terms": "An ideal gas at 1 bar, of rigid rotors with PBE0-D3(BJ)'s unscaled harmonic vibrations. The entropy of modes under about 100 cm⁻¹ is damped by Grimme's formula. Only one conformer counts, so entropies and free energies of floppy molecules are rough. All the methods share these terms, and the spin–orbit shift.", "charges_and_bond_orders": "Intrinsic charges and spin populations come from the DFT code's own form of intrinsic atomic orbitals, and bond orders are Wiberg–Mayer indices in similar orbitals.", "spin_orbit_coupling": "Its shift is that of self-consistent two-component PBE0, in a triple-zeta basis with spin–orbit core potentials on heavy atoms. A light degenerate radical has its first-order lowering instead, and a free F, Cl or Br atom has its hydride's shift plus that lowering (an atom's from the DFT code's built-in PBE atom)."}, "check_against_measurements": "This reaction counts as unchecked, as the check had too few cases like it. On 30 measured transition metals' bond enthalpies (nearly all to F, Cl or methyl, and none of them to Zr or Hf), ωB97M-V is off by a mean of 18 kJ/mol (4.8%), and passes the marks that were set beforehand.", "check_of_the_search": "Of 139 random reactions that were searched again, with 2.5 times the effort and other random starts, 0 of 263 species and 2 of 32 saddles came out over 4 kJ/mol lower. The largest fall in a barrier was 41 kJ/mol (13%). The reaction enthalpies moved by a mean of 0.1 kJ/mol (0.04%). That leaves out 1 whose repeat hadn't ended.", "products_less_reactants": {"enthalpy_at_298_K_kJ_per_mol": {"ωB97M-V": 336.5, "PBE0-D3(BJ)": 330.4, "r²SCAN-D4": 336.8, "ωB97M(2)": 341.4, "CCSD(T)": 339.2}, "agreement": "The 5 values agree on its sign. They span 11 kJ/mol, or 3% of ωB97M-V's.", "its_parts_kJ_per_mol": {"ωB97M-V electronic energy": 353.7, "spin–orbit shift": -1.0, "PBE0-D3(BJ) zero-point energy": -22.1, "heating to 298 K": 5.9}, "PBE0-D3(BJ)_entropy_at_298_K_J_per_mol_K": 120, "ωB97M-V_Gibbs_energy_at_1_bar_kJ_per_mol": {"298 K": 301, "500 K": 276, "700 K": 250}, "D3(BJ)_dispersion's_part_of_PBE0's_value_kJ_per_mol": 1.9}, "the_broken_bond_in_PBE0-D3(BJ)": {"ligand": "H", "distances_Å": {"Re–H": 1.666}, "bond_order": 0.76, "relaxed_force_constant_N_per_m": 270, "ligand's_intrinsic_charge_e": -0.17, "ligand's_Bader_charge_e": -0.22, "electronic_energy_to_part_the_unrelaxed_fragments_kJ_per_mol": 348, "their_relaxation_afterwards_kJ_per_mol": {"the rest": -1, "the ligand": 0}}, "ceilings_on_the_rate": {"method": "A rough ceiling, as no path was searched: the equilibrium constant, times the rate at which the two products would rejoin if every collision of hard spheres 5 Å across did so, and at most kT/h. A barrier to rejoining, a change of spin or the need to line up makes the real rate lower, perhaps by powers of ten. It's the forward rate alone, in the high-pressure limit, so a small molecule at a reactor's pressure can be far slower, and a surface far faster. The rates aren't checked against measurements, and an error of 10 kJ/mol changes one 8-fold at 300 °C. The methods share their entropies, whose error can be tenfold too, and isn't in the spread.", "200 °C": {"log10_of_the_rate_per_s": {"ωB97M-V": -20.2, "PBE0-D3(BJ)": -19.6, "r²SCAN-D4": -20.3, "ωB97M(2)": -20.8, "CCSD(T)": -20.5}, "spread_across_methods_in_powers_of_ten": 1.2, "in_ωB97M-V": {"set_by": "the products' parting", "ΔH_kJ_per_mol": 339, "log10_of_the_prefactor_of_exp(−ΔH/RT)_per_s": 17.1}}, "300 °C": {"log10_of_the_rate_per_s": {"ωB97M-V": -13.8, "PBE0-D3(BJ)": -13.2, "r²SCAN-D4": -13.8, "ωB97M(2)": -14.2, "CCSD(T)": -14.0}, "spread_across_methods_in_powers_of_ten": 1.0, "in_ωB97M-V": {"set_by": "the products' parting", "ΔH_kJ_per_mol": 339, "log10_of_the_prefactor_of_exp(−ΔH/RT)_per_s": 17.2}}, "400 °C": {"log10_of_the_rate_per_s": {"ωB97M-V": -9.2, "PBE0-D3(BJ)": -8.7, "r²SCAN-D4": -9.2, "ωB97M(2)": -9.6, "CCSD(T)": -9.4}, "spread_across_methods_in_powers_of_ten": 0.9, "in_ωB97M-V": {"set_by": "the products' parting", "ΔH_kJ_per_mol": 340, "log10_of_the_prefactor_of_exp(−ΔH/RT)_per_s": 17.2}}}, "species": [{"species": "ReO3H", "name": "hydridotrioxorhenium", "formula": "HO3Re", "spin": "singlet", "starts_relaxed": {"by the learned potential": 16, "by DFT, until clearly higher": 3}, "in_PBE0-D3(BJ)": {"bonds_to_the_centre": [{"ligand": "O", "count": 3, "distances_Å": {"Re–O": 1.687}, "bond_order": 1.63, "relaxed_force_constant_N_per_m": 931, "ligand's_intrinsic_charge_e": -0.57}, {"ligand": "H", "count": 1, "distances_Å": {"Re–H": 1.666}, "bond_order": 0.76, "relaxed_force_constant_N_per_m": 270, "ligand's_intrinsic_charge_e": -0.17}], "angles_degrees": {"H–Re–O": [105], "O–Re–O": [114]}, "centre's_charge_e": {"intrinsic": 1.87, "Bader": 2.65}, "dipole_moment_D": 1.54, "highest_filled_level_eV": -10.14, "orbital_gap_eV": 6.73, "zero_point_energy_kJ_per_mol": 45.8, "entropy_at_298_K_J_per_mol_K": 293, "strongest_harmonic_infrared_bands_[cm⁻¹,km/mol]": [[248, 15], [712, 3], [1035, 332], [1085, 8], [2160, 10]], "atoms_Å": "Re 0.000 0.000 0.000; O -0.093 -1.125 -1.254; O -1.448 0.819 0.286; O 0.725 -0.602 1.399; H 1.049 1.169 -0.555"}}, {"species": "ReO3", "name": "rhenium trioxide", "formula": "O3Re", "spin": "doublet", "⟨S²⟩_in_ωB97M-V": 0.754, "starts_relaxed": {"by the learned potential": 16, "by DFT, until clearly higher": 5}, "in_PBE0-D3(BJ)": {"bonds_to_the_centre": [{"ligand": "O", "count": 3, "distances_Å": {"Re–O": 1.691}, "bond_order": 1.67, "relaxed_force_constant_N_per_m": 907, "ligand's_intrinsic_charge_e": -0.6}], "angles_degrees": {"O–Re–O": [115]}, "centre's_charge_e": {"intrinsic": 1.79, "Bader": 2.48}, "centre's_intrinsic_spin_population": 0.97, "dipole_moment_D": 1.92, "highest_filled_level_eV": -8.9, "orbital_gap_eV": 3.92, "zero_point_energy_kJ_per_mol": 23.7, "entropy_at_298_K_J_per_mol_K": 299, "strongest_harmonic_infrared_bands_[cm⁻¹,km/mol]": [[189, 18], [332, 2], [1021, 354], [1072, 7]], "atoms_Å": "Re 0.000 0.000 0.000; O 0.429 0.712 -1.473; O 1.288 -0.631 0.896; O -1.385 -0.969 -0.046"}}, {"species": "H", "name": "hydrogen atom", "formula": "H", "smiles": "[H]", "spin": "doublet", "⟨S²⟩_in_ωB97M-V": 0.75}], "run_times": ["search over shapes, conformers and spins, with the learned potential OrbMol-v2, 2 runs (4 to 5 atoms): 19 to 20 s each on 4 vCPUs (AMD EPYC).", "PBE0-D3(BJ) relaxations and vibrations, in the DFT code, 3 runs (1 to 5 atoms): 4 to 353 s each on 4 vCPUs (AMD EPYC, Intel Xeon).", "single points in four functionals, with PBE0's charges and bond orders, in the DFT code, 3 runs (1 to 5 atoms): 7 to 79 s each on 4 vCPUs (AMD EPYC, Intel Xeon).", "PBE0 single points without and with spin–orbit coupling, in the DFT code, 3 runs (1 to 5 atoms): 3 to 11 s each on 4 vCPUs (AMD EPYC).", "CCSD(T) in a triple-zeta basis, and MP2 in a quadruple-zeta one, in the DFT code, 2 runs (4 to 5 atoms): 35 to 109 s each on 8 vCPUs (AMD EPYC).", "CCSD(T) in a triple-zeta basis, and MP2 in a quadruple-zeta one, in the DFT code (1 atoms): 2 s on 4 vCPUs (AMD EPYC).", "PBE0-D3(BJ) single points of the two unrelaxed fragments, in the DFT code (4 atoms): 8 s on 4 vCPUs (AMD EPYC)."]}